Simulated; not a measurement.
{"material": "amorphous Sb₂₈Si₂₇Se₃₅Te₁₀", "family": "infrared chalcogenide glasses", "design": {"base": "Se", "second": "Sb", "second_percent": 28, "third": "Te", "third_percent": 10, "fourth": "Si", "fourth_percent": 27}, "nominal_atomic_percent": {"Sb": 28.0, "Se": 35.0, "Si": 27.0, "Te": 10.0}, "method": "One cell of this glass, which learned potentials quenched from the melt and DFT then relaxed. One cell's values scatter about the glass's. The melts were cooled under a load, which was chosen to bring six trial glasses near their measured densities. So fast a quench leaves more disorder than a real glass has, and the composition may really crystallise or unmix. VASP then calculated the cells in r²SCAN+rVV10 at one k-point, without spin. A cell counts as relaxed if no force is over 0.15 eV/Å. A learned potential proposes how the ions follow a strain or a field, and directions in which it slides are pinned. That can leave one cell's modulus a fifth too high. The moduli are Voigt's averages, an upper bound. Neighbours are counted within 0.4 Å of the sum of their covalent radii but not across four-membered rings, and their means are over the atoms. The mean bond length averages each kind of bond's median. The formation energy is from the elements' crystals and molecules, whose runs had their own cutoff and k-meshes, with no correction. The electrons' responses are plain r²SCAN's. The spectrum is of independent electrons on a finer mesh, with the empty bands raised by HSE06's shift. Tauc's line is fitted where α is 100,000 to 400,000 per cm. The index is at 1550 nm, from that spectrum alone. The index leaves out the defects' absorption, below the Tauc gap or under 0.25 eV in r²SCAN. A nearly gapless cell's index can be a fifth from the others'.", "check_against_measurements": {"summary": "Against measurements on chalcogenide films and glasses, this method's mean error, and its root-mean-square error in a change, were: density 3% low and 4% (32 cases, and 1 with no value); Young's modulus 14% low and 20% (32 cases); index 7% high and 11% (18 cases); dielectric constant κ 4% high and 24% (8 cases, and 2 with no value); Tauc gap 22% low and 29% (27 cases). Over amorphous materials of all sorts, they were 1% high and 2% for 50 bond lengths, and 1% high and 13% for 53 coordination numbers. Between like materials the Tauc gap did no better than predicting no change. There were too few cases to judge dielectric constant κ. No formation energy or thermal conductivity was compared.", "properties": {"density": {"bar": "met", "least_change_taken_as_resolved": "10%"}, "Young's modulus": {"bar": "missed, with an error in a change of 20%, against a bar of 13% and 44% for predicting no change", "least_change_taken_as_resolved": "22%"}, "refractive index": {"bar": "missed, with an error in a change of 11%, against a bar of 3.5% and 22% for predicting no change", "least_change_taken_as_resolved": "13%"}, "mean bond length": {"bar": "missed, with an error in a change of 2.7% among films, against a bar of 2% and 22% for predicting no change", "least_change_taken_as_resolved": "4%"}, "mean coordination number": {"bar": "missed, with an error in a change of 13% (15% among films), against a bar of 10% and 69% for predicting no change", "least_change_taken_as_resolved": "17%"}}, "failed": {"Tauc gap, between like materials": "an error in a change of 29%, against a bar of 9% and 24% for predicting no change"}}, "atoms_in_the_cell": {"Sb": 28, "Se": 35, "Si": 27, "Te": 10}, "density_g_per_cm3": 4.403, "youngs_modulus_gpa": 23.198, "mean_coordination": 2.86, "mean_bond_length_angstrom": 2.529, "formation_energy_ev_per_atom": -0.15, "bulk_modulus_gpa": 16.922, "shear_modulus_gpa": 9.122, "failures": [], "structure_from_the_learned_potential": {"cubic_cell_side_angstrom": 14.565, "positions_angstrom": {"Sb": [[1.983, 7.207, 2.406], [4.191, 5.421, 2.534], [5.967, 14.208, 3.356], [14.423, 11.752, 14.541], [0.586, 11.146, 10.478], [13.468, 7.67, 5.137], [14.321, 10.724, 2.749], [5.804, 8.379, 7.183], [5.774, 7.324, 9.914], [6.522, 10.763, 0.665], [3.013, 7.952, 10.611], [6.892, 9.491, 11.415], [6.891, 11.626, 9.486], [9.571, 8.308, 11.102], [0.035, 5.427, 3.644], [2.124, 8.913, 4.794], [3.883, 12.445, 6.646], [2.732, 6.471, 13.221], [10.366, 9.072, 8.477], [9.787, 5.496, 0.062], [1.534, 9.365, 8.368], [13.628, 7.901, 8.0], [3.137, 10.587, 11.805], [3.468, 12.75, 3.119], [4.161, 12.386, 0.339], [7.802, 12.026, 2.987], [4.583, 10.472, 4.606], [9.087, 0.97, 9.145]], "Se": [[4.365, 11.174, 8.911], [7.799, 4.36, 11.608], [9.535, 13.139, 8.058], [11.401, 13.607, 1.411], [13.089, 1.878, 3.193], [6.557, 4.602, 7.746], [0.749, 14.077, 0.743], [11.378, 12.161, 11.099], [10.967, 10.566, 14.163], [9.225, 1.328, 2.81], [7.615, 12.142, 13.31], [0.819, 0.192, 8.514], [13.663, 8.503, 1.549], [13.523, 0.775, 12.011], [14.192, 5.015, 10.702], [8.364, 0.741, 12.526], [5.311, 6.451, 13.587], [4.552, 2.903, 12.226], [11.594, 4.119, 5.632], [13.045, 12.029, 7.718], [5.727, 0.261, 0.654], [12.256, 2.073, 8.512], [0.09, 13.368, 4.874], [7.101, 3.736, 4.123], [10.667, 4.647, 2.339], [11.007, 14.282, 5.346], [2.741, 3.733, 8.824], [6.372, 13.217, 6.271], [10.726, 3.243, 13.636], [2.363, 0.153, 11.847], [1.785, 1.855, 4.372], [8.477, 1.633, 6.703], [7.131, 3.479, 0.345], [4.674, 1.787, 6.198], [10.211, 5.19, 8.971]], "Si": [[7.732, 14.126, 14.391], [11.384, 10.015, 11.962], [9.12, 13.874, 1.686], [5.572, 3.84, 5.842], [12.002, 4.271, 7.869], [3.714, 4.996, 5.023], [7.45, 6.428, 6.653], [0.72, 1.19, 10.579], [8.573, 2.895, 13.207], [0.786, 0.752, 13.413], [7.604, 5.962, 4.337], [11.313, 0.47, 3.2], [11.184, 6.393, 5.453], [11.615, 8.603, 0.596], [11.09, 11.72, 8.877], [2.536, 3.934, 12.569], [12.57, 12.642, 5.523], [9.723, 6.715, 7.321], [13.996, 5.368, 8.425], [14.299, 1.089, 5.009], [9.805, 6.359, 3.553], [6.433, 0.769, 7.196], [14.241, 1.824, 7.33], [1.61, 4.034, 5.177], [0.924, 3.869, 7.408], [6.042, 4.365, 13.074], [1.328, 3.479, 10.608]], "Te": [[11.8, 10.783, 4.086], [9.533, 8.393, 2.042], [6.32, 0.732, 9.669], [8.05, 10.193, 7.27], [6.039, 7.449, 3.023], [13.702, 8.999, 11.644], [3.075, 6.878, 6.58], [2.225, 10.07, 14.511], [1.184, 3.014, 14.493], [12.114, 6.696, 13.63]]}}, "structure_relaxed_by_dft": {"cubic_cell_side_angstrom": 14.574, "positions_angstrom": {"Sb": [[1.909, 6.973, 2.271], [4.19, 5.273, 2.464], [5.94, 14.146, 3.652], [14.427, 11.84, 14.469], [0.634, 11.091, 10.381], [13.327, 7.532, 5.036], [14.396, 10.83, 2.721], [5.874, 8.461, 7.25], [5.916, 7.419, 9.977], [6.457, 10.768, 0.715], [3.06, 7.763, 10.538], [6.993, 9.72, 11.307], [6.895, 11.849, 9.242], [9.624, 8.462, 11.068], [14.528, 5.263, 3.602], [2.009, 8.755, 4.565], [2.862, 11.968, 6.896], [3.025, 6.534, 13.171], [10.509, 9.035, 8.398], [9.801, 5.524, 14.512], [1.583, 9.539, 8.091], [13.595, 7.936, 7.868], [3.167, 10.453, 11.683], [3.4, 12.825, 3.154], [4.191, 12.53, 0.382], [7.727, 11.965, 3.047], [4.273, 10.553, 4.732], [8.904, 1.21, 9.282]], "Se": [[4.25, 11.25, 9.028], [7.933, 4.165, 11.492], [9.418, 13.276, 8.479], [11.321, 13.486, 1.585], [13.004, 1.77, 3.271], [6.393, 4.703, 7.736], [0.785, 14.141, 0.742], [11.638, 12.284, 11.292], [11.075, 10.552, 14.217], [9.15, 1.267, 2.88], [7.634, 12.092, 13.375], [0.992, 0.278, 8.536], [13.729, 8.569, 1.601], [13.656, 0.916, 12.025], [14.199, 5.053, 10.604], [8.717, 0.571, 12.595], [5.594, 6.412, 13.607], [4.627, 2.98, 12.084], [11.525, 3.984, 5.634], [13.0, 12.444, 7.943], [5.747, 0.307, 0.618], [12.31, 2.014, 8.54], [0.072, 13.364, 4.932], [7.101, 3.771, 4.135], [10.552, 4.628, 2.251], [10.911, 14.216, 5.49], [2.771, 3.848, 8.78], [6.151, 13.219, 6.231], [10.868, 3.301, 13.594], [2.468, 0.209, 11.868], [1.763, 1.798, 4.314], [8.399, 1.755, 6.793], [7.285, 3.376, 0.248], [4.63, 1.792, 6.213], [10.236, 5.154, 8.986]], "Si": [[7.726, 14.104, 14.41], [11.474, 10.115, 11.968], [9.04, 13.828, 1.739], [5.519, 3.837, 5.826], [11.987, 4.207, 7.858], [3.68, 4.973, 4.961], [7.436, 6.438, 6.633], [0.862, 1.289, 10.592], [8.744, 2.774, 13.149], [0.898, 0.827, 13.438], [7.519, 6.017, 4.306], [11.207, 0.375, 3.339], [11.075, 6.253, 5.468], [11.681, 8.591, 0.649], [11.051, 11.802, 9.086], [2.651, 4.023, 12.54], [12.584, 12.694, 5.715], [9.682, 6.692, 7.335], [13.982, 5.385, 8.309], [14.312, 1.068, 5.047], [9.742, 6.321, 3.531], [6.405, 0.701, 7.13], [14.292, 1.82, 7.367], [1.601, 3.975, 5.136], [0.936, 3.874, 7.372], [6.206, 4.315, 12.997], [1.395, 3.595, 10.587]], "Te": [[11.999, 10.726, 4.268], [9.565, 8.401, 2.058], [6.183, 0.655, 9.65], [8.154, 10.242, 7.196], [5.92, 7.431, 2.934], [13.742, 8.934, 11.527], [3.08, 6.913, 6.458], [2.173, 10.164, 14.558], [1.38, 3.087, 14.521], [12.251, 6.673, 13.729]]}}, "run_times": ["melt and quench on a learned NEP in LAMMPS, and an anneal on PET-MAD-S 1.6, 6 runs (100 atoms): 1,119 to 1,245 s each on 4 vCPUs (AMD EPYC).", "r²SCAN+rVV10 relaxation in VASP, 6 runs (100 atoms): 448 to 932 s each on 16 vCPUs (AMD EPYC, Intel Xeon).", "r²SCAN response to a field in VASP, with no result, 2 runs: 104 to 108 s each on 16 vCPUs (AMD EPYC).", "r²SCAN+rVV10 elastic constants in VASP, 6 runs (100 atoms): 775 to 1,178 s each on 16 vCPUs (AMD EPYC, Intel Xeon).", "HSE06 levels in VASP, 4 runs (100 atoms): 145 to 199 s each on 16 vCPUs (AMD EPYC, Intel Xeon).", "r²SCAN optical spectrum in VASP, 4 runs (100 atoms): 341 to 1,039 s each on 16 vCPUs (AMD EPYC, Intel Xeon).", "r²SCAN response to a field in VASP, 2 runs (100 atoms): 3,181 to 6,173 s each on 16 vCPUs (AMD EPYC).", "r²SCAN+rVV10 force constants in VASP, 2 runs (100 atoms): 442 to 639 s each on 16 vCPUs (AMD EPYC, Intel Xeon)."]}